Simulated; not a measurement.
{"series": "CH3N(C)CH2* → CH3N(C)CH* + H*, on the clean faces of conductors", "what_changes": "the face", "about": "These values are gathered from the members' own records, and the series may have further members that aren't given here. A pair of members is compared in the methods that have both. The methods disagree on it if two put it in opposite orders, each by more than any stated margin, and it's otherwise too close to tell if one is within that margin. Signs are counted likewise. A percentage is null where the mean size is within the margin. Agreement between methods doesn't show that they're right.", "quantities": [{"quantity": "the reaction's energy, in eV", "methods_and_checks": ["Plane-wave PAW DFT. rev-vdW-DF2 made the structures and vibrations, from starts that learned potentials proposed, and r²SCAN+rVV10, optB88-vdW and RPBE are single points on those structures. optB88-vdW is close kin to rev-vdW-DF2, so their agreement shows little, and RPBE has no dispersion, so it binds large fragments too weakly. A star marks what is adsorbed. Each fragment is alone in its cell on a clean face, where a film that grows is crowded and rough. Energies are electronic, with no zero-point energy unless they say so. Against 9 binding energies of H, O and small molecules on Ru, Rh and Ir, derived from measurements, the mean absolute error was 0.33 eV (29% of the mean size) in rev-vdW-DF2, 0.49 (43%) in r²SCAN+rVV10, 0.33 (29%) in optB88-vdW and 0.29 (25%) in RPBE. In rev-vdW-DF2, all of them were too strong. RPBE's error is mostly that of NH₃ and two alkanes, which it binds too weakly or not at all. In rev-vdW-DF2, 7 differences between them of over 0.2 eV (0.61 on average) were 25% off, and 100% had the right sign. So rev-vdW-DF2 missed our pass mark (0.2 eV and 25%, with differences under 50% off and 85% right in sign). Trends between faces are barely tested. No measured case had a halogen, a precursor or a large ligand, or was on Mo or a compound."], "members": [{"member": "Co(0001)", "rev-vdW-DF2": -0.02, "r²SCAN+rVV10": -0.1, "optB88-vdW": 0.08, "RPBE": 0.12}, {"member": "Ni(111)", "rev-vdW-DF2": 0.1, "r²SCAN+rVV10": 0.13, "optB88-vdW": 0.19, "RPBE": 0.22}, {"member": "Rh(111)", "rev-vdW-DF2": 0.17, "r²SCAN+rVV10": 0.16, "optB88-vdW": 0.19, "RPBE": 0.06}, {"member": "Ru(0001)", "rev-vdW-DF2": -0.03, "r²SCAN+rVV10": -0.11, "optB88-vdW": 0.08, "RPBE": 0.07}, {"member": "W(110)", "rev-vdW-DF2": -0.45, "r²SCAN+rVV10": -0.63, "optB88-vdW": -0.35, "RPBE": -0.4}], "agreement": {"margin": 0.05, "all methods but RPBE": {"on_each_member's_sign": {"agree": 3, "disagree": 2}, "on_each_pair's_order": {"agree": 8, "disagree": 0, "too_close_to_tell": 2}}, "all methods": {"on_each_member's_sign": {"agree": 3, "disagree": 2}, "on_each_pair's_order": {"agree": 6, "disagree": 2, "too_close_to_tell": 2}}, "r²SCAN+rVV10 against rev-vdW-DF2": {"on_each_member's_sign": {"agree": 3, "disagree": 0, "too_close_to_tell": 2}, "on_each_pair's_order": {"agree": 8, "disagree": 0, "too_close_to_tell": 2}, "mean_difference": -0.064, "mean_absolute_difference_as_percent_of_the_mean_size": 49.4, "mean_absolute_difference_in_changes_between_members_as_percent_of_their_mean_size": 35.8}, "optB88-vdW against rev-vdW-DF2": {"on_each_member's_sign": {"agree": 3, "disagree": 0, "too_close_to_tell": 2}, "on_each_pair's_order": {"agree": 8, "disagree": 0, "too_close_to_tell": 2}, "mean_difference": 0.084, "mean_absolute_difference_as_percent_of_the_mean_size": 54.5, "mean_absolute_difference_in_changes_between_members_as_percent_of_their_mean_size": 13.9}, "RPBE against rev-vdW-DF2": {"on_each_member's_sign": {"agree": 3, "disagree": 0, "too_close_to_tell": 2}, "on_each_pair's_order": {"agree": 6, "disagree": 2, "too_close_to_tell": 2}, "mean_difference": 0.06, "mean_absolute_difference_as_percent_of_the_mean_size": 67.5, "mean_absolute_difference_in_changes_between_members_as_percent_of_their_mean_size": 41.6}}}, {"quantity": "the barrier, as the rise from the reactants to the highest of them, the top and the products, in eV", "methods_and_checks": ["Plane-wave PAW DFT. rev-vdW-DF2 made the structures and vibrations, from starts that learned potentials proposed, and r²SCAN+rVV10, optB88-vdW and RPBE are single points on those structures. optB88-vdW is close kin to rev-vdW-DF2, so their agreement shows little, and RPBE has no dispersion, so it binds large fragments too weakly. A star marks what is adsorbed. Each fragment is alone in its cell on a clean face, where a film that grows is crowded and rough. Energies are electronic, with no zero-point energy unless they say so. Against 15 barriers of small molecules on Ru, Rh, Ir and NiAl, derived from measurements (three are those of functionals that match molecular beams, one of them RPBE), the mean absolute error was 0.41 eV (46% of the mean size) in rev-vdW-DF2, 0.50 (55%) in r²SCAN+rVV10, 0.35 (39%) in optB88-vdW and 0.16 (18%) in RPBE. On average rev-vdW-DF2 put the 7 from the gas 0.56 eV (77%) too low, the 5 splittings on the surface 0.29 eV (31%) too low and the 3 recombinations 0.28 eV (22%) too high. In rev-vdW-DF2, 29 differences between them of over 0.2 eV (0.87 on average) were 58% off, and 86% had the right sign. So rev-vdW-DF2 missed our pass mark (0.2 eV and 25%, with differences under 50% off and 85% right in sign). RPBE met it. Trends between faces are barely tested. No measured case had a halogen, a precursor or a large ligand, or was on Mo or a silicide."], "members": [{"member": "Co(0001)", "rev-vdW-DF2": 0.49, "r²SCAN+rVV10": 0.49, "optB88-vdW": 0.61, "RPBE": 0.64}, {"member": "Ni(111)", "rev-vdW-DF2": 0.71, "r²SCAN+rVV10": 0.74, "optB88-vdW": 0.83, "RPBE": 0.86}, {"member": "Rh(111)", "rev-vdW-DF2": 0.79, "r²SCAN+rVV10": 0.82, "optB88-vdW": 0.87, "RPBE": 0.75}, {"member": "Ru(0001)", "rev-vdW-DF2": 0.63, "r²SCAN+rVV10": 0.59, "optB88-vdW": 0.74, "RPBE": 0.71}, {"member": "W(110)", "rev-vdW-DF2": 0.45, "r²SCAN+rVV10": 0.37, "optB88-vdW": 0.58, "RPBE": 0.54}], "agreement": {"margin": 0.05, "all methods but RPBE": {"on_each_member's_sign": {"agree": 5, "disagree": 0}, "on_each_pair's_order": {"agree": 8, "disagree": 0, "too_close_to_tell": 2}}, "all methods": {"on_each_member's_sign": {"agree": 5, "disagree": 0}, "on_each_pair's_order": {"agree": 7, "disagree": 1, "too_close_to_tell": 2}}, "r²SCAN+rVV10 against rev-vdW-DF2": {"on_each_member's_sign": {"agree": 5, "disagree": 0}, "on_each_pair's_order": {"agree": 9, "disagree": 0, "too_close_to_tell": 1}, "mean_difference": -0.012, "mean_absolute_difference_as_percent_of_the_mean_size": 5.9, "mean_absolute_difference_in_changes_between_members_as_percent_of_their_mean_size": 32.2}, "optB88-vdW against rev-vdW-DF2": {"on_each_member's_sign": {"agree": 5, "disagree": 0}, "on_each_pair's_order": {"agree": 8, "disagree": 0, "too_close_to_tell": 2}, "mean_difference": 0.112, "mean_absolute_difference_as_percent_of_the_mean_size": 18.2, "mean_absolute_difference_in_changes_between_members_as_percent_of_their_mean_size": 12.2}, "RPBE against rev-vdW-DF2": {"on_each_member's_sign": {"agree": 5, "disagree": 0}, "on_each_pair's_order": {"agree": 7, "disagree": 1, "too_close_to_tell": 2}, "mean_difference": 0.086, "mean_absolute_difference_as_percent_of_the_mean_size": 16.6, "mean_absolute_difference_in_changes_between_members_as_percent_of_their_mean_size": 50.0}}}]}